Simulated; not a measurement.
{"formula": "VOF2", "space_group": "P2", "property": "effective masses", "method": {"name": "r²SCAN+U without spin–orbit coupling or phonons, as the bare bands' conductivity masses, averaged over each edge's carriers at 300 K", "program": "The DFT code and BoltzTraP2 26.3.1"}, "notes": ["A carrier's mass is the harmonic mean over directions.", "The distance to the next band is the least at one k-point, among the states within 0.1 eV of the edge.", "The moments are held in their order, which a real crystal may have lost at 300 K. Another order, even of nearly the same energy, can halve or double a heavy mass.", "Values are capped at 50 mₑ. A heavier mass is only rough, and the interpolation's noise can make it far too light.", "These masses can depend strongly on the U, and with the same U two codes differed by a quarter in one of our tests. Real carriers in such a crystal may hop as small polarons, which are left out.", "The remaining notes are on the crystal's structure and ground state.", "In our tests on five chlorides and bromides, the gap in r²SCAN with a U was up to 1.5 eV too narrow. We have tested no fluoride, whose gap may be several eV too narrow.", "r²SCAN+U can choose the wrong magnetic order, or give one to a crystal that really has none.", "A U can give moments to a compound with one d electron that really has none, as it does the metal SrVO₃, and VO₂, whose ions really pair."], "caution": "Some of these results are doubtful; see the notes after them.", "structure": {"cell": {"a": 5.338, "b": 5.119, "c": 7.367, "beta": 92.47}, "sites": [["V", "2e", 0.0354, 0, 0.2434], ["V", "2e", 0.4544, 0.5097, 0.743], ["O", "2e", 0.2103, 0.3309, 0.7052], ["O", "2e", 0.218, 0.7592, 0.2028], ["F", "1a", 0, 0.144, 0], ["F", "1b", 0, 0.9374, 0.5], ["F", "1c", 0.5, 0.4352, 0], ["F", "1d", 0.5, 0.6442, 0.5], ["F", "2e", 0.2867, 0.8329, 0.8031], ["F", "2e", 0.2903, 0.256, 0.3081]], "relaxed_in": "r²SCAN+U (U = 1 eV on V)", "starting_structure": "a calculated one from the Materials Project"}, "values": {"electron_mass_mₑ": 3.3, "electron_masses_by_direction_mₑ": {"along a": 2.1, "along b": 2.3, "normal to the ab plane": "over 50"}, "electron_density_of_states_mass_mₑ": 8.9, "effective_density_of_conduction_states_at_300_K_per_cm3": 6.6e+20, "distance_to_the_next_conduction_band_of_its_spin_eV": 0.02, "hole_mass_mₑ": "over 50", "hole_masses_by_direction_mₑ": {"at 15° from a": 47, "along b": "over 50", "at 15° from the normal to the ab plane": "over 50"}, "hole_density_of_states_mass_mₑ": 24, "effective_density_of_valence_states_at_300_K_per_cm3": 2.9e+21, "distance_to_the_next_valence_band_of_its_spin_eV": 0.01}, "ground_state": {"method": "r²SCAN+U", "program": "dft", "energy_above_hull_meV_per_atom": 30, "magnetic_order": "antiferromagnetic"}, "notes_on_the_results": {"notes": ["Electrons: 2.12 mₑ along a, 2.32 along b and 260 normal to the ab plane, with a harmonic mean of 3.31. Their density-of-states mass, with all bands and valleys, is 8.88 mₑ. At the edge's own wavevector, the next band of its spin lies 0.15 eV higher. Among the states within 0.1 eV of the edge, that vertical distance falls to about 0.02 eV.", "Holes: 47.4 mₑ at 15° from a, 53 along b and 65 at 15° from the normal to the ab plane, with a harmonic mean of 54. Their density-of-states mass, with all bands and valleys, is 23.7 mₑ. At the edge's own wavevector, the next band of its spin lies 0.04 eV lower. Among the states within 0.1 eV of the edge, that vertical distance falls to about 0.01 eV.", "The gap of these bands, 2.01 eV, is well under HSE06's, 3.75, but HSE06 can overstate the gaps of such compounds, so either may be the nearer.", "The magnetic cell is twice as large as the crystal's primitive cell. That folds the bands, so the next band can be the same one, brought from another wavevector.", "The remaining notes are on the crystal's structure and ground state.", "The crystal lies 30 meV per atom above another structure of this formula, one from our own calculations in space group Cc."], "on_the_method": {"known_error": "We have no test on magnets or on bands as narrow as its electrons' and holes', whose masses depend strongly on the functional and the U, and whose real carriers often hop as small polarons."}}, "run_times": {"this_property": ["r²SCAN+U single point with band energies, 7 runs (32 atoms, 100 k-points, spin-polarised): from 39 s (bands at 1 k-point) to 8.3 min (bands at 320 k-points) on 16 vCPUs (Intel Xeon), summing to 30 min.", "BoltzTraP2, band interpolation and Boltzmann transport (32 atoms, 16 bands, 633 irreducible k-points): 37 s on 4 vCPUs (AMD EPYC).", "Together these used 8.1 vCPU-hours."]}}